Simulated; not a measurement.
{"formula": "Ti3FePd2Al3", "space_group": "P-62m", "property": "magnetic ground state among collinear orders", "method": {"name": "r²SCAN", "program": "dft", "known_error": "On metals of V to Ni other than oxides and halides in our tests, it told rightly whether a magnet has a net moment or is an antiferromagnet in 82 of 96, made strong magnets' net moments 14% too large on average, and gave moments to 13 of 22 that have no magnetic order. Its competing phases and elements may have used any of our builds. Put on one zero, their energies agreed within 0.13 meV per atom in nine of ten, but about one magnetic run in fifty ended in another state."}, "notes": ["The moments are spins alone, and a site's is that within a sphere whose radius is about 0.4 of its atom's shortest bond.", "The polarisation is averaged over about 0.1 eV.", "Moments that are too large can reverse the polarisation's sign, as they do in iron.", "r²SCAN puts the magnetic metals Cr, Fe and Co too low in energy beside many of their compounds, so one that has been made can seem unstable, most of all where that element is among its competing phases.", "In our tests r²SCAN made most magnetic metals' net moments too large, a few by over half. A weak moment can be several times too large, and even a large one may not be real."], "caution": "Some of these results are doubtful; see the notes after them.", "values": {"magnetic_order": "ferrimagnetic", "kind_of_order_is_decided_in_this_method": true, "net_moment_μB_per_formula_unit": 1.56, "magnetisation_T": 0.13, "site_moments_μB": {"Ti": 0.49, "Fe": -1.04, "Pd": 0.11}, "spin_polarisation_at_fermi_level_percent": 39, "list_of_orders": [{"order": "the ground state's order (spins opposed in all of the Fe–Ti pairs at 2.39 Å and none of the Ti–Ti pairs at 4.76 Å)", "energy_meV_per_magnetic_atom": 0}, {"order": "spins opposed in all of the Fe–Ti pairs at 2.39 Å and 2/3 of the Ti–Ti pairs at 4.76 Å", "energy_meV_per_magnetic_atom": 50}, {"order": "no moments", "energy_meV_per_magnetic_atom": 103}]}, "structure": {"cell": {"a": 7.313, "c": 2.914}, "sites": [["Ti", "3f", 0.2598, 0, 0], ["Fe", "1b", 0, 0, 0.5], ["Pd", "2c", "1/3", "2/3", 0], ["Al", "3g", 0.6169, 0, 0.5]], "relaxed_in": "r²SCAN", "starting_structure": "a calculated one from the Alexandria database"}, "ground_state": {"method": "r²SCAN", "program": "dft", "energy_above_hull_meV_per_atom": 53}, "notes_on_the_results": {"notes": ["By their coarse meshes of k-points, the list's energies can be several meV off.", "The largest moments, on Fe, are outweighed by an opposed spin that is spread over the other atoms and between them.", "This is the lowest state found from 16 collinear starts. The list's distances and energies, per Fe, are from rougher runs with fewer k-points, on the structure relaxed from parallel spins. Some spins of a parallel start turned over by themselves, so there is no relaxed parallel state to compare with."]}}